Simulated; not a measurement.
{"formula": "CdGa4Sb4Se", "space_group": "R3m", "property": "point defect", "of": {"defect": "Tb on Cd's site"}, "method": {"name": "HSE06 supercell at one k-point, with the atoms held where r²SCAN+rVV10 left them after a search in PBEsol, and corrected for its size, with the 4f electrons of Tb held in the core, as many as Tb³⁺ has", "program": "VASP 6.6.1, with our DFT code for the band gap and the permittivities, and pydefect 0.10.1 for the correction", "known_error": "This sort of defect wasn't checked systematically, but donors' levels deeper than 0.1 eV were 0.3 eV from measured ones on average, and anion vacancies' 0.5 eV; any level at which the 4f shell of Tb gains or loses an electron is missing, and so is any charge that needs one."}, "notes": ["Only the nearest neighbours are listed, so longer bonds may be left out.", "A shallow level's depth isn't the hybrid's own, since the model takes its mass and permittivity from the study in r²SCAN.", "The remaining notes are on the crystal's structure and ground state.", "The ground state's two gaps alone don't show whether spin–orbit coupling has inverted the bands.", "With spin–orbit coupling a gap in r²SCAN+rVV10 is usually too narrow, unless the bands are inverted, so it needn't be nearer the real one than the gap without."], "caution": "Some of these results are doubtful; see the notes after them.", "structure": {"cell": {"a": 4.312, "c": 53.007}, "sites": [["Cd", "3a", 0, 0, 0], ["Ga", "3a", 0, 0, 0.1981], ["Ga", "3a", 0, 0, 0.3986], ["Ga", "3a", 0, 0, 0.5979], ["Ga", "3a", 0, 0, 0.7982], ["Sb", "3a", 0, 0, 0.1481], ["Sb", "3a", 0, 0, 0.5479], ["Sb", "3a", 0, 0, 0.7481], ["Sb", "3a", 0, 0, 0.9478], ["Se", "3a", 0, 0, 0.3526]], "relaxed_in": "r²SCAN+rVV10", "starting_structure": "a calculated one, made by putting other elements into a structure from the Materials Project or the Crystallography Open Database and relaxing it with the learned potential PET-OMat"}, "values": {"host_band_gap_eV": 0.8, "stable_charges": [1, 0], "transition_levels": [{"charges": "+1/0", "above_valence_band_eV": 0.8, "below_conduction_band_eV": 0.0, "kind": "shallow donor"}]}, "ground_state": {"method": "r²SCAN+rVV10", "program": "our DFT code", "energy_above_hull_meV_per_atom": 7, "magnetic_order": "none"}, "notes_on_the_results": {"notes": ["Charges from +1 to −1 were calculated, in a supercell of 70 atoms whose images lie 11.4 Å apart. There, at one mean-value k-point, away from Γ, VASP relaxed ten defect structures with PBEsol, and then, with r²SCAN+rVV10, the best at each charge that the defect held. A relaxation stops, often at its first step in the second functional, once it is predicted to gain under 4 meV more in the first or 8 meV in the second, and that gain is counted. One that runs out of steps may have up to 50 meV left. The size correction (after Kumagai and Oba) uses a static permittivity of 13.3, from our DFT code's perturbation theory with r²SCAN. That functional gives this crystal a direct gap of only 0.47 eV, so the permittivity is a rough one, from a coarse k-mesh that avoids the points of high symmetry.", "VASP then ran HSE06 on two of the defect's structures and on the perfect cell, with the atoms held. Those are the states that were stable in r²SCAN or might become so, and the hybrid hasn't tested any other charge. The valence-band top is the perfect cell's highest level, moved by r²SCAN's step from its k-point to the true top, and the gap of 0.8 eV is HSE06's by our DFT code. These values leave out spin–orbit coupling, which narrows the ground state's gap by 0.21 eV.", "As the Fermi level rises through the gap, the defect's charge goes from +1 to 0. (+1/0) is shallow: no deeper state of its electron was found, and a hydrogen-like model with a calculated band mass of 0.076 free-electron masses binds it by under 0.01 eV. No negative state was found to be stable in the gap.", "Counting from the valence-band top, the study from r²SCAN+rVV10's energies, in the same gap, has (+1/0) shallow, under 0.01 eV from the conduction-band bottom by a hydrogen-like model.", "At a charge of +1, it has 3 Se at 2.74 Å and 1 Sb at 3.00 Å, where Cd had 3 Se at 2.69 Å and 1 Sb at 2.77 Å, and lies 0.3 Å off the site.", "In HSE06 some of the charge is in a band at a charge of 0, so that state is left out.", "The 4f electrons of Tb are held in the core, so any band edge, level or trapping that they would bring is left out. At a charge of −1 the extra electrons spread widely from each of the search's usual starting structures that settled in PBEsol, whose conduction band lies too low. So four distorted starting structures were relaxed again at a k-point where that band lies 0.45 eV higher. None gave a settled structure with those electrons localised in the gap. A DX centre isn't ruled out.", "These further numbers aren't settled. A state at a charge of 0 isn't counted, since some of the charge is in a band. If it is counted, then by HSE06's own states, at +1 and 0, (+1/0) lies 0.36 eV inside the conduction band. The energy of so spread an electron depends on the cell. At its one k-point, the perfect crystal's lowest empty level lies 0.62 eV above the conduction-band bottom, and the electron gains up to 0.07 eV by exchange with itself.", "The remaining notes are on the crystal's structure and ground state.", "In r²SCAN+rVV10, a gap as narrow as this crystal's is often half the real one, or less."]}, "run_times": {"this_property": ["Our DFT code, r²SCAN single point, 2 runs (10 atoms): 5 s (49 k-points) and 10 s (169 k-points) on 4 vCPUs (AMD EPYC 9R45).", "Our DFT code, r²SCAN single point with band energies, 2 runs (10 atoms, 100 k-points): 11 s (bands at 20 k-points) and 19 s (bands at 55 k-points) on 4 vCPUs.", "Our DFT code, HSE06 single point with band energies (10 atoms, 64 k-points, bands at 3 k-points): 2.7 min on 16 vCPUs (AMD EPYC).", "Our DFT code, r²SCAN single point with band energies (10 atoms, 100 k-points, bands at 4 k-points): 11 s on 4 vCPUs (AMD EPYC).", "Our DFT code, r²SCAN DFPT permittivity and Born charges with their ground state (10 atoms, 25 k-points): 5.5 min on 4 vCPUs (AMD EPYC).", "Our DFT code, r²SCAN DFPT Γ-point phonons with their ground state (10 atoms, 25 k-points): 6.0 min on 16 vCPUs (AMD EPYC).", "pydefect, finite-size charge corrections, 10 runs: 2 to 3 s each on 4 vCPUs, summing to 29 s.", "Its runs, timed or not, include those on the perfect crystal, and the semilocal search for the defect's structures."]}}